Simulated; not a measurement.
{"formula": "SrGaAsO", "space_group": "P6_3mc", "property": "Seebeck coefficient against doping and temperature", "of": {"carriers": "holes"}, "method": {"name": "Boltzmann equation at a constant relaxation time, on r²SCAN's bands with spin–orbit coupling", "program": "The DFT code and BoltzTraP2 26.3.1", "known_error": "In our only tests with gaps over 1 eV in r²SCAN, on three oxides and TiCoSb, whose gaps reach 2.2 eV, it fell short of all 14 measured coefficients, typically by a third. Our checks add no k-points between the lines that a note describes, so a value can occasionally be off by several times what they show, above all where many bands cross near an edge, as in a supercell."}, "notes": ["Each mass is that of one parabolic band with as many holes and the same conductivity or Seebeck coefficient.", "While one sign of carrier conducts, the coefficient depends on how the relaxation time changes with energy, and not on its length. The second set of values has scattering in proportion to the density of states, which in doped crystals missed measurements by more, nearly always falling short, and sometimes had the wrong sign.", "Doping only moves the Fermi level in the static crystal's bands, which is crude at 10²¹ per cm³. Phonon drag and polarons are left out, and whether the crystal can be so doped or so heated isn't calculated.", "The remaining notes are on the crystal's structure and ground state.", "The gap in r²SCAN is typically 20 to 30% too narrow, by our tests."], "caution": "Some of these results are doubtful; see the notes after them.", "structure": {"cell": {"a": 4.024, "c": 11.828}, "sites": [["Sr", "2b", "1/3", "2/3", 0], ["Ga", "2a", 0, 0, 0.2206], ["As", "2b", "1/3", "2/3", 0.2951], ["O", "2a", 0, 0, 0.0636]], "relaxed_in": "r²SCAN", "starting_structure": "a calculated one from the Alexandria database"}, "values": {"net_doping_per_cm3": [1e+18, 1e+19, 1e+20, 1e+21], "seebeck_coefficient_microvolt_per_K": {"300 K": [388, 205, 93, 41], "600 K": [531, 338, 181, 75], "900 K": [620, 424, 245, 102]}, "seebeck_coefficient_with_scattering_by_density_of_states_microvolt_per_K": {"300 K": [314, 128, 18, 28], "600 K": [425, 232, 79, 51], "900 K": [506, 310, 141, 69]}, "seebeck_coefficient_by_axis_microvolt_per_K": {"a": {"300 K": [388, 204, 93, 42], "600 K": [531, 338, 182, 76], "900 K": [621, 425, 246, 103]}, "c": {"300 K": [414, 229, 91, null], "600 K": [529, 334, 159, null], "900 K": [589, 392, 204, null]}}, "conductivity_over_relaxation_time_1e18_per_ohm_m_s": {"300 K": [0.081, 0.74, 4.8, 38], "600 K": [0.055, 0.53, 4.5, 38], "900 K": [0.046, 0.45, 4.2, 38]}, "conductivity_over_relaxation_time_by_axis_1e18_per_ohm_m_s": {"a": {"300 K": [0.12, 1.1, 6.9, 56], "600 K": [0.079, 0.77, 6.5, 56], "900 K": [0.066, 0.66, 6.1, 56]}, "c": {"300 K": [0.0083, 0.08, 0.64, null], "600 K": [0.0063, 0.062, 0.53, null], "900 K": [0.0049, 0.048, 0.43, null]}}, "undoped_seebeck_coefficient_microvolt_per_K": {"900 K": -621}, "undoped_seebeck_coefficient_with_scattering_by_density_of_states_microvolt_per_K": {"900 K": -852}, "undoped_seebeck_coefficient_by_axis_microvolt_per_K": {"a": {"900 K": -630}, "c": {"900 K": null}}, "undoped_conductivity_over_relaxation_time_1e18_per_ohm_m_s": {"900 K": 0.00019}, "undoped_conductivity_over_relaxation_time_by_axis_1e18_per_ohm_m_s": {"a": {"900 K": 0.00027}, "c": {"900 K": 1e-05}}, "undoped_carriers_of_each_sign_per_cm3": {"900 K": 870000000000000.0}, "fermi_level_below_the_valence_band_top_eV": {"300 K": [-0.05, 0.01, 0.12, 0.36], "600 K": [-0.18, -0.06, 0.08, 0.35], "900 K": [-0.34, -0.16, 0.04, 0.34]}, "conductivity_mass_in_electron_masses": {"300 K": [0.35, 0.38, 0.58, 0.73], "600 K": [0.51, 0.53, 0.63, 0.74], "900 K": [0.61, 0.62, 0.67, 0.74]}, "seebeck_mass_in_electron_masses": {"300 K": [0.44, 0.47, 0.71, 1.4], "600 K": [0.67, 0.69, 0.88, 1.3], "900 K": [0.89, 0.9, 1.0, 1.2]}, "highest_power_factor_over_relaxation_time_1e10_W_per_m_K2_s": {"300 K": 6.9, "600 K": 23, "900 K": 41}, "doping_at_that_power_factor_per_cm3": {"300 K": 7e+20, "600 K": 7e+20, "900 K": 7e+20}, "seebeck_coefficient_at_that_power_factor_microvolt_per_K": {"300 K": 52, "600 K": 95, "900 K": 125}, "with_a_coefficient_of_at_least_100_microvolt_per_K": {"highest_power_factor_over_relaxation_time_1e10_W_per_m_K2_s": {"300 K": 3.9, "600 K": 23}, "doping_at_that_power_factor_per_cm3": {"300 K": 8e+19, "600 K": 6e+20}, "seebeck_coefficient_at_that_power_factor_microvolt_per_K": {"300 K": 100, "600 K": 100}}, "gap_of_these_bands_eV": 1.68}, "ground_state": {"method": "r²SCAN", "program": "dft", "energy_above_hull_meV_per_atom": 0, "magnetic_order": "none"}, "notes_on_the_results": {"notes": ["The bands have a gap of 1.68 eV, against a gap of 1.78 eV without spin–orbit coupling.", "Within 0.3 eV of their top, the valence bands have maxima at Γ (one valley), at A (one valley, in one spin–orbit branch, 0.08 eV lower), at Γ (one valley, 0.18 eV lower) and at A (one valley, in one spin–orbit branch, 0.27 eV lower). Valleys with a barrier of under 15 meV between them count as one. Where the coupling parts the spins, a valley that is named for a point may lie beside it. Where two bands cross, the interpolation can make the crossing look like a valley.", "The sums count the calculated bands' states within 1.2 eV of the band edges, with BoltzTraP2's limit on the Fermi function's argument (fd._FD_XMAX) set to 60. For the second set, our script finds the mean squared velocity at each energy in bins of 0.005 meV, on up to eight randomly shifted k-meshes.", "BoltzTraP2 interpolated the bands from 126 k-points that symmetry leaves distinct, and misses further points near the edges by about 2 meV. The crystal's lattice planes lie up to 11.8 Å apart, so each k-point near a band edge was put on a line of 16 across the zone, at right angles to those planes. As a check, the sums were repeated with lines of half as many, and with a Fourier series that is smoother from one line to the next, each time with other random shifts. That changes the given tables of Seebeck coefficients and conductivities by 4% or less, with a coefficient's size taken as at least 86 μV/K and at most 500. Any that it changes by over 5%, or doesn't give, is null, as is an axis's coefficient wherever its conductivity is. So is any mass or power factor that rests on one, or itself changes by over 10%, or whose best doping isn't settled.", "The undoped values hang on the gap, and the coefficient above all on the assumption that electrons and holes have the same relaxation time. At 900 K they hold only for a perfect crystal, since a real one's defects can outnumber so few carriers. At 300 and 600 K so few carriers cross the gap that they aren't given.", "The values without an axis are for grains of all orientations side by side. It can conduct under 5% as well along c as it does at best, so the coefficient there is of little use.", "The highest power factor is sought among the dopings of 10¹⁷ to 10²¹ per cm³ that give the coefficient the carriers' own sign, and leave the Fermi level within 0.5 eV of the gap. At 300 and 600 K its coefficient is under 100 μV/K in size, so the carriers' own conduction of heat would leave a poor thermoelectric."]}, "run_times": {"this_property": ["r²SCAN+SOC single point with band energies, 2 runs (8 atoms, 72 k-points): 10 s (bands at 36 k-points) and 13 s (bands at 57 k-points) on 16 vCPUs (AMD EPYC).", "r²SCAN+SOC single point with band energies (8 atoms, 72 k-points, bands at 13 k-points): 22 s on 4 vCPUs (AMD EPYC).", "r²SCAN+SOC single point with band energies (8 atoms, 72 k-points, bands at 54 k-points): 1.8 min on 4 vCPUs (Intel Xeon).", "BoltzTraP2, band interpolation and Boltzmann transport, 3 runs (8 atoms, 14 bands): from 21 s to 21 s (both of those: 126 irreducible k-points) on 4 vCPUs (AMD EPYC), summing to 63 s.", "BoltzTraP2, band interpolation and search for valleys (8 atoms, 14 bands, 78 irreducible k-points): 3 s on 4 vCPUs (AMD EPYC).", "Together these used 19 vCPU-minutes."]}}